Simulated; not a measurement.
{"formula": "Li2ZnSiO4", "space_group": "Pmn2_1", "property": "electric field gradients and quadrupole couplings", "method": {"name": "r²SCAN", "program": "dft", "known_error": "In our tests on 74 crystals, 83 quadrupole couplings of various elements lay typically 10% from the measured ones, and within 25% four times in five, though small ones can be far off."}, "notes": ["The gradients are for atoms at rest. Vzz is the tensor's principal value of largest size. A coupling is the size of eQVzz/h, for the isotope's tabulated quadrupole moment Q (Stone, IAEA, INDC(NDS)-0833, 2021). A site's number counts its element's sites in the structure's order.", "The remaining notes are on the crystal's structure and ground state.", "The gap in r²SCAN is typically 20 to 30% too narrow, by our tests."], "caution": "Some of these results are doubtful; see the notes after them.", "structure": {"cell": {"a": 6.073, "b": 5.366, "c": 4.938}, "sites": [["Li", "4b", 0.2485, 0.1672, 0], ["Zn", "2a", 0, 0.3391, 0.4978], ["Si", "2a", 0, 0.6723, 0.9934], ["O", "2a", 0, 0.3826, 0.0996], ["O", "2a", 0, 0.6738, 0.6625], ["O", "4b", 0.22, 0.8187, 0.1031]], "relaxed_in": "r²SCAN", "starting_structure": "a calculated one from the Materials Cloud three-dimensional crystals database, as copied in the data set Massive Atomic Diversity"}, "values": {"sites": {"Li": {"Vzz_1e21_V_per_m2": -0.061, "asymmetry": 0.51, "isotope": "7Li", "quadrupole_coupling_size_MHz": 0.059, "highest_NQR_line_MHz": 0.031}, "Zn": {"Vzz_1e21_V_per_m2": 2.31, "asymmetry": 0.99, "isotope": "67Zn", "quadrupole_coupling_size_MHz": 6.81, "highest_NQR_line_MHz": 1.8}, "Si": {"Vzz_1e21_V_per_m2": 0.27, "asymmetry": 0.07}, "O1": {"Vzz_1e21_V_per_m2": 5.25, "asymmetry": 0.97, "isotope": "17O", "quadrupole_coupling_size_MHz": 3.25, "highest_NQR_line_MHz": 0.864}, "O2": {"Vzz_1e21_V_per_m2": 5.15, "asymmetry": 0.92, "isotope": "17O", "quadrupole_coupling_size_MHz": 3.19, "highest_NQR_line_MHz": 0.856}, "O3": {"Vzz_1e21_V_per_m2": 5.57, "asymmetry": 0.72, "isotope": "17O", "quadrupole_coupling_size_MHz": 3.45, "highest_NQR_line_MHz": 0.954}}}, "ground_state": {"method": "r²SCAN", "program": "dft", "energy_above_hull_meV_per_atom": 0, "magnetic_order": "none"}, "notes_on_the_results": {"notes": ["Where the asymmetry is near 1, Vzz's sign and axis say little."]}, "run_times": {"this_property": ["r²SCAN single point with electric field gradients (16 atoms, 240 k-points): 25 s on 4 vCPUs (AMD EPYC)."]}}